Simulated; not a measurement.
{"formula": "CaVO3", "space_group": "C2/c", "property": "lattice thermal conductivity", "of": {"temperature_K": 300}, "method": {"name": "harmonic phonons by finite displacements in r²SCAN+U", "program": "Our DFT code for the forces and phonopy 4.13 for the interpolation, with our own scripts for the force constants and sums", "known_error": "In our tests of r²SCAN, 11 of 136 crystals with a measured structure had an imaginary mode, and in 7 crystals whose lowest mode was at 20i to 73i cm⁻¹, VASP's lay within 9 cm⁻¹ of it."}, "notes": ["The remaining notes are on the crystal's structure and ground state.", "r²SCAN+U can choose the wrong magnetic order, or give one to a crystal that really has none.", "A U can give moments to a compound with one d electron that really has none, as it does the metal SrVO₃, and VO₂, whose ions really pair.", "With a U, an order of the d orbitals can distort a crystal far more than it really does."], "caution": "Some of these results are doubtful; see the notes after them.", "values": {"conductivity_W_per_m_K": null}, "structure": {"cell": {"a": 9.388, "b": 5.236, "c": 5.263, "beta": 123.71}, "sites": [["Ca", "4e", 0, 0.2429, 0.25], ["V", "4c", 0.25, 0.25, 0], ["O", "4e", 0, 0.7801, 0.25], ["O", "8f", 0.2373, 0.4538, 0.6771]], "relaxed_in": "r²SCAN+U (U = 1 eV on V)", "starting_structure": "a calculated one from the Open Quantum Materials Database"}, "ground_state": {"method": "r²SCAN+U", "program": "our DFT code", "energy_above_hull_meV_per_atom": 12, "magnetic_order": "antiferromagnetic"}, "notes_on_the_results": {"notes": ["No conductivity was calculated, since the Boltzmann equation needs every phonon to be real.", "With so small a gap the electrons are smeared by 0.15 eV, as a metal's are, which can put some of them across it.", "There are imaginary modes at 2 of the 6 wavevectors that were calculated. The lowest calculated mode is 71i cm⁻¹ at Γ. It has 88% of its kinetic energy on O and 12% on Ca. O moves furthest. So the crystal would distort at 0 K, unless zero-point motion prevents it. Heat can make such a structure stable, which harmonic phonons can't show.", "Its d or f orbitals are ordered, and how its modes split depends on which of their states the search found.", "The remaining notes are on the crystal's structure and ground state.", "The crystal's relaxation began in space group R-3c with 10 atoms in the primitive cell, and didn't keep that symmetry.", "The crystal lies 12 meV per atom above another structure of this formula, one from the Materials Project in space group P2_1/c."]}, "run_times": {"this_property": ["Our DFT code, r²SCAN+U single point, 101 runs (spin-polarised): from 26 s (20 atoms, 288 k-points) to 5.6 min (40 atoms, 144 k-points) on 16 vCPUs (AMD EPYC), summing to 3.0 h.", "phonopy, phonon spectrum and thermal properties from given force constants (10 atoms): 3 s on 4 vCPUs (AMD EPYC).", "phonopy, phonon density of states from given force constants (10 atoms): 2 s on 4 vCPUs (AMD EPYC).", "Together these used 48 vCPU-hours."]}}